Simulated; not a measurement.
{"formula": "NaFe(PO4)F", "space_group": "C2/c", "property": "relaxed structure and formation energy", "method": {"name": "r²SCAN+U (U = 2.5 eV on Fe)", "program": "dft", "known_error": "On oxides and halides with a U in our tests, it missed measured formation enthalpies by 0.03 eV per atom and volumes by 1% on average. Its competing phases and elements may have used any of our builds. Put on one zero, their energies agreed within 0.13 meV per atom in nine of ten, but about one magnetic run in fifty ended in another state."}, "notes": ["A learned potential took the relaxation's first steps, and DFT finished it. No distortion of lower symmetry was looked for, except any that an order of spins or orbitals brings, so the crystal may be unstable against one.", "The hull is built from a list of measured and predicted phases of these elements, in the same method. Most of those were relaxed by a learned potential and then loosely by DFT, which in a few left the potential's cell as it was.", "The energies of the metals with a U, and of O₂, F₂ and Cl₂, each have a shift that is fitted to measured formation enthalpies.", "In our tests on fluorides of Cr and Co, the method favoured the metal's higher valence by about 0.2 eV per metal atom, which bears on the energy above the hull.", "A label such as O1 counts that element's sites, in the structure's order.", "The formation energy is relative to bcc Na, Fe's fitted energy, black P (measured enthalpies usually start from red P or else from white P, which lies higher), O₂'s fitted energy and F₂'s fitted energy.", "Its gap is called direct or indirect in the zone of the magnetic cell, which is twice as large as the crystal's primitive cell and folds its bands.", "In our tests on oxides, the gap in r²SCAN with a U missed measured ones by 0.5 eV on average, and was about as often too wide as too narrow.", "r²SCAN+U can choose the wrong magnetic order, or give one to a crystal that really has none."], "structure": {"cell": {"a": 6.557, "b": 8.467, "c": 7.251, "beta": 115.64}, "sites": [["Na", "4e", 0, 0.3376, 0.25], ["Fe", "4a", 0, 0, 0], ["P", "4e", 0, 0.6843, 0.25], ["O", "8f", 0.1027, 0.212, 0.6358], ["O", "8f", 0.1823, 0.4258, 0.903], ["F", "4e", 0, 0.0824, 0.25]], "relaxed_in": "r²SCAN+U (U = 2.5 eV on Fe)", "before_relaxation": {"source": "a calculated one from the Open Quantum Materials Database", "space_group": "C2/c", "cell": {"a": 6.438, "b": 8.436, "c": 7.091, "beta": 115.42}, "sites": [["Na", "4e", 0, 0.3416, 0.25], ["Fe", "4a", 0, 0, 0], ["P", "4e", 0, 0.6851, 0.25], ["O", "8f", 0.1105, 0.2105, 0.6375], ["O", "8f", 0.1809, 0.4255, 0.9125], ["F", "4e", 0, 0.0884, 0.25]]}}, "values": {"formation_energy_eV_per_atom": -2.443, "energy_above_hull_meV_per_atom": 0, "band_gap_eV": 2.53, "gap_is_direct": true, "least_direct_gap_eV": 2.53, "density_g_per_cm3": 3.53, "volume_Å3_per_atom": 11.34, "magnetic_order": "antiferromagnetic", "kind_of_order_is_decided_in_this_method": true, "net_moment_μB_per_formula_unit": 0.0, "dimensions_of_bonding": 3, "is_polar": false, "nearest_neighbours_Å": {"P–O": 1.54, "Fe–F": 1.94, "Na–F": 2.16}, "neighbours": {"Na": "1 F at 2.16 Å and 6 O (2 at 2.35, 2 at 2.40 and 2 at 2.79 Å) [2 more O at 3.30 Å]", "Fe": "2 F at 1.94 Å and 4 O (2 at 1.99 and 2 at 2.02 Å) [FeF₂O₄ octahedron]", "P": "4 O (2 at 1.54 and 2 at 1.55 Å)", "O1": "1 P at 1.55 Å, 1 Fe at 2.02 Å (P–O–Fe 129°) and 2 Na at 2.40 and 2.79 Å", "O2": "1 P at 1.54 Å, 1 Fe at 1.99 Å (P–O–Fe 144°) and 1 Na at 2.35 Å", "F": "2 Fe at 1.94 Å (138° apart) and 1 Na at 2.16 Å"}, "shortest_distances_of_other_pairs_Å": {"Na–P": 2.94, "Na–Fe": 3.28, "Fe–Fe": 3.63, "Na–Na": 3.98}, "lowest_mixture_of_other_formulas": [{"formula": "Na3Fe2(PO4)2F3", "space_group": "P4_2/mbc", "share_of_atoms": 0.75, "formation_energy_eV_per_atom": -2.5, "structure_is_from": "the Materials Project"}, {"formula": "FePO4", "space_group": "P-1", "share_of_atoms": 0.25, "formation_energy_eV_per_atom": -2.197, "structure_is_from": "the Materials Project"}], "energy_above_that_mixture_meV_per_atom": -18}, "measured": ["Measured on NaFePO4F (Pbcn): volume 12.87 Å³/atom (293 K, diffraction)."], "notes_on_the_results": {"notes": ["Through its 6 O and 1 F, Na shares edges with 2 Na, 4 Fe and 1 P, and corners with 4 P. Through its 4 O and 2 F, Fe shares edges with 4 Na, and corners with 2 Fe (Fe–F–Fe 138°) and 4 P. Through its 4 O, P shares an edge with 1 Na, and corners with 4 Na and 4 Fe.", "The FePO₄ in the mixture lies 17 meV per atom below a measured form, which is in space group P3_121 (COD 1518115).", "Another structure of this formula, in space group Pbcn, lies 49 meV per atom above the crystal.", "The relaxed crystal is itself among the listed phases, one from our own calculations.", "Occupations of the d shells' natural orbitals, out of 1 for each spin, with U = 2.5 eV on Fe: Fe, majority 1.00 × 2, 0.99 × 3 and minority 0.24, 0.20, 0.10, 0.08, 0.07."]}, "run_times": {"relaxation_and_ground_state": ["The learned potential PET-OMat, first guess at the structure, which DFT may not use (16 atoms): 14 s on 4 vCPUs (AMD EPYC).", "r²SCAN+U single point, 6 runs (16 atoms): from 10 s (48 k-points, light settings) to 25 s (63 k-points, spin-polarised) on 4 vCPUs (Intel Xeon), summing to 1.8 min.", "r²SCAN+U single point, 9 runs (spin-polarised): from 8 s (32 atoms, 24 k-points, light settings) to 36 s (32 atoms, 120 k-points) on 16 vCPUs (Intel Xeon), summing to 2.6 min.", "r²SCAN+U relaxation, 2 runs (spin-polarised): 15 s (16 atoms, 48 k-points, 6 steps) and 35 s (32 atoms, 24 k-points, 5 steps) on 16 vCPUs (Intel Xeon).", "r²SCAN+U single point with band energies, 2 runs (32 atoms, 120 k-points, spin-polarised): 42 s (bands at 26 k-points) and 58 s (bands at 75 k-points) on 16 vCPUs (Intel Xeon).", "Together these used 89 vCPU-minutes."]}}